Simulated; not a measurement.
{"formula": "Hf2ZrAl", "space_group": "P4/mmm", "property": "Bader charges", "method": {"name": "r²SCAN, with Bader's analysis of the density", "program": "our DFT code", "known_error": "In our tests on over 100 crystals, our DFT code's and VASP's mean charges of an element differed by 0.01 e in the median, and by about 0.3 e at most, in perchlorates, where our DFT code's match a calculation with all the electrons."}, "notes": ["A Bader charge is not an oxidation state: in a salt it's usually smaller, and in an alloy it also counts how the atoms share the space.", "Our own script averages the atoms' charges, and gives any maximum of the density on a bond between two like atoms of a non-metal or metalloid to those atoms.", "Electrons between the atoms, as in an electride, count as an atom's unless the density has a maximum there.", "The values leave out spin–orbit coupling."], "values": {"mean_charges_e": {"Hf": 0.25, "Zr": 0.53, "Al": -1.04}, "mean_basin_volumes_Å3": {"Hf": 20.4, "Zr": 18.6, "Al": 22.4}}, "structure": {"cell": {"a": 4.339, "c": 4.342}, "sites": [["Hf", "2e", 0, 0.5, 0.5], ["Zr", "1a", 0, 0, 0], ["Al", "1c", 0.5, 0.5, 0]], "relaxed_in": "r²SCAN", "starting_structure": "a calculated one from the Alexandria database"}, "ground_state": {"method": "r²SCAN", "program": "our DFT code", "energy_above_hull_meV_per_atom": 31, "magnetic_order": "none"}, "run_times": {"this_property": ["Our DFT code, r²SCAN single point with Bader charges (4 atoms, 2,592 k-points): 20 s on 4 vCPUs (AMD EPYC)."]}}